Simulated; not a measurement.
{"formula": "Ca2SiB2O7", "space_group": "P-42_1m", "property": "dielectric response", "method": {"name": "r²SCAN perturbation theory, at 0 K", "program": "dft", "known_error": "In our tests against measurements, in r²SCAN, electronic permittivities of main-group and closed-shell compounds were typically 4% too high (65 crystals), and static ones under 20 were 4% off (85, mostly measured at room temperature)."}, "notes": ["The indices and the reflectance, at normal incidence, hold well below the gap and above the vibrations, and the polarisability is by Clausius and Mossotti's relation. A single permittivity is a mean over directions, and the single index and the reflectance follow from the mean electronic permittivity. The principal indices are listed lowest first, and the birefringence is their spread.", "Tensors have x along a and y in the plane of a and b, and a Born tensor is that of the atom at its site's listed position, with a row for each direction of the field. An element's sites are numbered in the structure's order.", "The listed frequencies are harmonic, at Γ and transverse, with each degenerate set given once. Stability away from Γ wasn't calculated.", "The static permittivity is for a cell that keeps its shape, so it leaves out any part from a piezoelectric strain.", "The remaining notes are on the crystal's structure and ground state.", "The gap in r²SCAN is typically 20 to 30% too narrow, by our tests."], "values": {"static_permittivity": 8.79, "electronic_permittivity": 2.99, "ionic_permittivity": 5.79, "refractive_index": 1.73, "principal_refractive_indices": [1.728, 1.731, 1.731], "birefringence": 0.003, "reflectance_below_the_gap": 0.072, "electronic_polarisability_Å3_per_formula_unit": 11.6, "static_permittivity_tensor": [[9.39, 0, 0], [0, 9.39, 0], [0, 0, 7.58]], "electronic_permittivity_tensor": [[3.0, 0, 0], [0, 3.0, 0], [0, 0, 2.99]], "born_charges_e": [{"site": "Ca", "mean": 2.41, "tensor": [[2.29, 0.17, -0.01], [0.17, 2.29, -0.01], [-0.01, -0.01, 2.63]]}, {"site": "Si", "mean": 3.34, "tensor": [[3.69, 0, 0], [0, 3.69, 0], [0, 0, 2.64]]}, {"site": "B", "mean": 2.54, "tensor": [[2.53, -0.03, 0.02], [-0.03, 2.53, 0.02], [0.08, 0.08, 2.55]]}, {"site": "O1", "mean": -1.92, "tensor": [[-2.04, 0.7, 0], [0.7, -2.04, 0], [0, 0, -1.66]]}, {"site": "O2", "mean": -1.89, "tensor": [[-1.62, -0.06, -0.03], [-0.06, -1.62, -0.03], [-0.05, -0.05, -2.43]]}, {"site": "O3", "mean": -1.89, "tensor": [[-1.6, -0.33, 0.09], [-0.35, -2.44, -0.03], [0.1, 0.05, -1.62]]}], "infrared_active_frequencies_cm-1": [156, 213, 228, 259, 271, 294, 301, 340, 357, 368, 395, 405, 432, 448, 487, 537, 621, 627, 648, 735, 769, 871, 911, 912, 952, 1089, 1139, 1214], "permittivity_that_each_adds": [0.03, 0.36, 0.35, 0.87, 0.81, 0.07, 0.42, 0.03, 0.03, 0.31, 0.29, 0.05, 0.04, 0.54, 0.0, 0.07, 0.19, 0.02, 0.62, 0.16, 0.01, 0.16, 0.0, 0.1, 0.04, 0.01, 0.02, 0.2], "other_optical_frequencies_cm-1": [154, 208, 209, 232, 233, 254, 280, 311, 345, 365, 375, 427, 528, 575, 600, 649, 713, 759, 865, 866, 904, 929, 1190], "highest_polar_longitudinal_frequency_cm-1": 1343}, "structure": {"cell": {"a": 7.103, "c": 4.806}, "sites": [["Ca", "4e", 0.1604, 0.6604, 0.4895], ["Si", "2a", 0, 0, 0], ["B", "4e", 0.3671, 0.8671, 0.038], ["O", "2c", 0, 0.5, 0.8414], ["O", "4e", 0.3559, 0.8559, 0.7513], ["O", "8f", 0.0788, 0.1764, 0.8132]], "relaxed_in": "r²SCAN", "starting_structure": "a measured one from the Crystallography Open Database"}, "ground_state": {"method": "r²SCAN", "program": "dft", "energy_above_hull_meV_per_atom": 0, "magnetic_order": "none"}, "notes_on_the_results": {"notes": ["Of the 5.79 that the ions add to the mean permittivity, 0.87 comes from the vibration at 259 cm⁻¹ (kinetic energy 57% Ca and 35% O), 0.81 from that at 271 cm⁻¹ (69% O, 15% Ca and 11% B) and 0.62 from that at 648 cm⁻¹ (54% B and 42% O). The lowest vibration that adds 0.1 or more is at 213 cm⁻¹ (66% Ca and 25% O), and adds 0.36. The polar vibrations' mean frequency, weighted by what each adds and taken over inverse squares, is 324 cm⁻¹.", "The lowest optical vibration's kinetic energy is 88% Ca, and the highest one's 71% B and 26% O."]}, "run_times": {"this_property": ["r²SCAN DFPT Γ-point phonons, permittivity and Born charges with their ground state (24 atoms, 48 k-points): 2.5 min on 16 vCPUs (AMD EPYC)."]}}